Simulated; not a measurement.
{"formula": "Mg2Pd6Au", "space_group": "P4_2/mnm", "property": "Bader charges", "method": {"name": "r²SCAN, with Bader's analysis of the density", "program": "our DFT code", "known_error": "In our tests on over 100 crystals, our DFT code's and VASP's mean charges of an element differed by 0.01 e in the median, and by about 0.3 e at most, in perchlorates, where our DFT code's match a calculation with all the electrons."}, "notes": ["Sites are numbered by element in the order of the structure's list, and are given only where an element's atoms differ by 0.05 e or more.", "A Bader charge is not an oxidation state: in a salt it's usually smaller, and in an alloy it also counts how the atoms share the space.", "Our own script averages the atoms' charges, and gives any maximum of the density on a bond between two like atoms of a non-metal or metalloid to those atoms.", "Electrons between the atoms, as in an electride, count as an atom's unless the density has a maximum there.", "The values leave out spin–orbit coupling."], "structure": {"cell": {"a": 8.31, "c": 4.029}, "sites": [["Mg", "4f", 0.3281, 0.3281, 0], ["Pd", "4g", 0.3363, 0.6637, 0], ["Pd", "8i", 0.0009, 0.6648, 0], ["Au", "2a", 0, 0, 0]], "relaxed_in": "r²SCAN", "starting_structure": "a calculated one from the Alexandria database"}, "values": {"mean_charges_e": {"Mg": 1.62, "Pd": -0.44, "Au": -0.62}, "charges_of_unlike_sites_e": {"Pd1": -0.49, "Pd2": -0.41}, "mean_basin_volumes_Å3": {"Mg": 5.4, "Pd": 18.0, "Au": 20.4}}, "ground_state": {"method": "r²SCAN", "program": "our DFT code", "energy_above_hull_meV_per_atom": 0, "magnetic_order": "none"}, "run_times": {"this_property": ["Our DFT code, r²SCAN single point with Bader charges (18 atoms, 300 k-points): 73 s on 4 vCPUs (Intel Xeon)."]}}